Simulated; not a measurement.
{"formula": "PbTe", "space_group": "Fm-3m", "property": "the electronic and static permittivities, Born charges and optical vibrations at Γ", "method": {"name": "the dielectric response, starting from the crystal as relaxed in r²SCAN+D3", "program": "our DFT code", "run_in": "r²SCAN+D3", "as_run": ["Our DFT code calculated the response to a field and the vibrations at Γ by perturbation theory in r²SCAN+D3, for the relaxed crystal."], "by_quantity": ["birefringence: r²SCAN+D3, of the electrons alone, at long wavelengths; in size", "refractive index: r²SCAN+D3, of the electrons alone, at long wavelengths"], "in_general": "Perturbation theory gives the electronic permittivity and, except in most magnets, the Born charges. Where it can't take the ground state's functional, another stands in. Harmonic vibrations give the ions' part. Against measurements, r²SCAN's electronic permittivity was typically 5% off (HSE06's 2%), at worst 31% high or 66% low, and the top frequency 3%. Across 120 crystals, r²SCAN's static permittivity was typically 4% off below 20, and 21% above. Our DFT code gives the electrons' response and force constants. A repeat uses VASP. Our own scripts take slopes where runs give only forces or Berry phases, impose symmetry and sum rules, find the modes, and apply Gonze and Lee's formulas."}, "notes": ["Our DFT code calculated the response to a field and the vibrations at Γ by perturbation theory in r²SCAN+D3, for the relaxed crystal."], "caution": "Some of these results are doubtful; see the notes after them.", "values": {"electronic_permittivity": 23.43, "static_permittivity": 319.5, "refractive_index": 4.84, "birefringence": 0, "lowest_optical_vibration_at_Γ_in_cm⁻¹": 32, "highest_vibration_at_Γ_without_the_longitudinal_shift_in_cm⁻¹": 32, "highest_vibration_at_Γ_with_the_longitudinal_shift_in_cm⁻¹": 118}, "structure": {"cell": {"a": 6.493}, "sites": [["Pb", "4a", 0, 0, 0], ["Te", "4b", 0.5, 0.5, 0.5]], "relaxed_in": "r²SCAN+D3", "starting_structure": "a measured one from the Crystallography Open Database"}, "notes_on_the_results": {"notes": ["Electronic permittivity ε∞, with the ions held: 23.43. Well below the gap and above the vibrations, the mean gives a refractive index of 4.840. In r²SCAN+D3, whose gaps are usually too narrow, the least direct gap is only 1.05 eV, and spin–orbit coupling is left out, so the index and the figures that follow from it may be far off.", "Born charges in e, as means over directions: Pb +5.77, Te −5.77.", "Static permittivity, with the ions free and the cell held: 320. The ions' part comes from the vibration at 32 cm⁻¹, whose kinetic energy is 62% Te and 38% Pb.", "Optical vibrations at Γ, without the longitudinal shift, in cm⁻¹: 32* (×3). Those marked * are infrared-active. With the field that a long polar wave brings, the highest frequency in any direction is 118 cm⁻¹."], "on_the_method": {"caveats": ["In r²SCAN+D3, whose gaps are usually too narrow, the least direct gap is only 1.05 eV, and spin–orbit coupling is left out, so the index and the figures that follow from it may be far off."]}}, "run_times": {"this_calculation": ["Our DFT code, r²SCAN+D3 DFPT Γ-point phonons, permittivity and Born charges with their ground state (2 atoms, 7×7×7 k-mesh, 12×12×12 non-uniform k-mesh for the field's response in a reduced basis): 2.5 min on 4 vCPUs (Intel Xeon).", "Our DFT code, r²SCAN+D3 DFPT Γ-point phonons with their ground state (2 atoms, 11×11×11 k-mesh): 27 s on 4 vCPUs (Intel Xeon).", "Together these used 12 vCPU-minutes."]}}